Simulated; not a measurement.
{"formula": "GdNiAl2", "space_group": "Cmcm", "property": "optical response and colour of a metal", "method": {"name": "r²SCAN", "program": "dft", "known_error": "In our tests on 21 metals, its reflectance near 633 nm missed the measured one by 4 percentage points in the median, but by 19 to 28 in copper, TiN and AuAl₂, and in an earlier test by 38 in VN."}, "notes": ["The spectrum is that of independent particles, without local fields or spin–orbit coupling. The free electrons' damping isn't calculated, but taken as 0.1 eV. The transitions between bands are smeared by 0.1 eV, and their lifetimes, which would smooth peaks and dips, are left out.", "A reflectance is a flat surface's at normal incidence, and the colour is that of its mirror reflection in daylight. They and ε are means over polarisations. The film is free-standing and has that mean ε, and the sunlight is AM1.5G. The sphere is far smaller than the wavelength, and a value for a range is a mean over photon energy.", "These are the figures of the magnetic order that is given, and can change much with that order. The plasma energy and colour can be far off if the moments are false. r²SCAN misplaces the f levels of Gd, so the transitions from or to them are unreliable.", "The lowest plasmon is taken as the first energy at which ε₁ rises through zero with an ε₂ under 2, or under 5 if that zero is sharp. The strongest peak of energy loss can lie far higher. Over 8 eV ε₁ often grazes zero, so the plasmon can be many eV wide, and another zero could have counted. Its energy hasn't been tested against measurement.", "The remaining notes are on the crystal's structure and ground state.", "r²SCAN can choose the wrong magnetic order in a metal."], "structure": {"cell": {"a": 4.054, "b": 10.357, "c": 6.866}, "sites": [["Gd", "4c", 0, 0.0569, 0.25], ["Ni", "4c", 0, 0.7834, 0.25], ["Al", "8f", 0, 0.3362, 0.056]], "relaxed_in": "r²SCAN", "starting_structure": "a calculated one from the Materials Project"}, "values": {"unscreened_plasma_energy_of_free_electrons_eV": 3.83, "least_unscreened_plasma_energy_over_polarisations_eV": 3.29, "polarisation_of_plasmon_and_onset": "along a", "lowest_plasmon_eV": 14.77, "interband_onset_eV": null, "reflectance_percent": {"450 nm": 50, "550 nm": 54, "633 nm": 54, "650 nm": 54}, "permittivity_at_633_nm": {"ε1": -0.15, "ε2": 20}, "interband_ε2": {"0.5 eV": 37, "0.75 eV": 25, "1 eV": 29, "1.25 eV": 28, "1.5 eV": 25, "2 eV": 19, "3 eV": 11, "5 eV": 8.4}, "plasmonic_quality_−ε1/ε2_at_633_nm": 0.01, "colour_CIELAB": {"L*": 78, "a*": -2, "b*": 4, "C*": 4}, "sunlight_absorbed_by_an_opaque_piece_percent": 44, "daylight_through_a_10_nm_film_percent": 24, "width_of_hyperbolic_range_eV": 0.0, "absorption_of_a_small_sphere_in_water_um2_per_um3": {"400 to 700 nm": 17, "700 to 1350 nm": 5.3}, "mean_interband_ε2_from_800_to_2500_nm": 27}, "ground_state": {"method": "r²SCAN", "program": "dft", "energy_above_hull_meV_per_atom": 0, "magnetic_order": "ferromagnetic"}, "notes_on_the_results": {"notes": ["The free electrons' plasma energy is 3.83 eV (4.4 along a, 3.8 along b and 3.3 along c). The plasmon is given for light polarised along a, where the crystal conducts best. That polarisation's ε₁ first rises through zero at 0.87 eV, but with an ε₂ of 27 that is too damped to count as a plasmon. The lowest zero that is sharp, or has little loss, is the plasmon at 14.77 eV.", "For light polarised along a, the ε₂ of the transitions between bands is already over 1 at 0.3 eV, the lowest energy that is looked at, so no onset is given. A clear window, in which it stays under 1 just above the plasmon, is looked for only where the plasmon lies under 5 eV.", "At 633 nm, by axis, ε is −2.0 + 19i along a, 0.95 + 20i along b and 0.59 + 20i along c.", "The absorption of a small sphere of it in water has no strong, clear peak between 0.5 and 5 eV, but rises to 62 μm² per μm³ by 5 eV. The sphere's plasmon needs ε₁ near −3.5 and a small ε₂.", "From 2.99 eV to 4.55 eV, ε₁ is negative for one polarisation and positive for another, and that is the widest of several such stretches. But to count as hyperbolic it has to be larger in size than ε₂ in both, and no such range is 0.05 eV wide. Within that stretch it comes nearest at 3.60 eV, where ε is 1.8 + 9.9i along a, 1.7 + 10i along b and −2.6 + 12i along c."]}, "run_times": {"this_property": ["r²SCAN single point with independent-particle optics (8 atoms, 640 k-points, 77 empty bands, spin-polarised): 15 min on 16 vCPUs (AMD EPYC)."]}}